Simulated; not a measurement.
{"title": "Pb in place of Ge, by its depth in Ge(001)-2×1, strained by −3.0% in its plane", "sort": "surface segregation", "process": "epitaxy on Ge from the vapour, or its doping, pretreatment or contamination", "equation": "Pb (deep) + Ge (shallow) → Pb (shallow) + Ge (deep)", "surface": "Ge(001)-2×1, strained by −3.0% in its plane: rows of dimers, four to a cell. It is clean.", "series": [{"series": "surface segregation, as the dopant changes (crystal: Ge; face: (001)-2×1; cover: none; strain: strained by −3.0% in its plane; in a cell of four dimers)", "what_changes": "the dopant", "here": "Pb"}, {"series": "surface segregation, as the strain changes (dopant: Pb; crystal: Ge; face: (001)-2×1; cover: none; in a cell of four dimers)", "what_changes": "the strain", "here": "strained by −3.0% in its plane"}, {"series": "surface segregation, as the crystal changes (dopant: Pb; face: (001)-2×1; cover: none; strain: strained by −3.0% in its plane)", "what_changes": "the crystal", "here": "Ge, in a cell of four dimers"}], "method": {"slab": "The slab has 14 atomic layers, and was built, before its strain, at the bulk's r²SCAN+rVV10 lattice constants. Its lowest two layers are held, as is the underside's ending of H. The top's reconstruction and cover were chosen, and weren't tested against others. The dopant was relaxed from the lattice's sites. No other form, such as an interstitial, was searched for. For this record DFT relaxed all but the 32 held atoms of the slab's 128 (PbGe₁₁₁H₁₆), in a periodic cell of 10.97 by 10.97 Å at 90° (1.20 nm²) that is 32.5 Å high.", "dft": "Plane-wave PAW DFT in our DFT code, with a cutoff of 510 eV (around which the plane waves fade out), a 2×2 mesh of k-points shifted from Γ by 0.5 and 0.5 of a step, Gaussian smearing of 0.02 eV and a dipole correction. Structures were converged on r²SCAN+rVV10's own forces, to 0.03 eV/Å unless a doubt says otherwise, by our optimiser, in which a learned potential only chooses the next point. Each energy is then a single point with a search for lower electronic states, magnetic ones included. The values in HSE06-D3(BJ), rev-vdW-DF2 and RPBE are such single points on r²SCAN+rVV10's structures, and not those methods' own minima or saddles. RPBE has no dispersion term, so can put a state that dispersion binds, as it does a large adsorbed molecule, far too high.", "search": "Each slab was relaxed by DFT from the built lattice, with no search for rebuilt forms, so a lower form may exist."}, "known_errors": ["This sort of step missed our check against measurements. Against 6 measured segregation enthalpies on Si(001) and Ge(001), r²SCAN+rVV10 was off by 0.29 eV on average (53% of their mean size), and too low in 4. On the same structures the error was 0.30 eV (53%) in HSE06-D3(BJ), 0.26 eV (47%) in rev-vdW-DF2, 0.28 eV (51%) in RPBE. Of 9 differences over 0.3 eV between those cases, r²SCAN+rVV10 had the right sign in 8, and was off by 0.39 eV (72%) on average. The references are all one laboratory's, from growth that may not have reached equilibrium, and no compound was checked.", "On our structures, mostly of non-metals, VASP's single points repeated 133 of r²SCAN+rVV10's barriers to 0.008 eV on average (1% of their mean size), and 159 reaction energies to 0.012 eV (1%). A finer k-mesh moved such values by under 0.01 eV on average (under 1%), and by 0.17 eV at most.", "Segregation energies can depend more on the k-mesh than that average, where the dopant gives a carrier. A dopant can also give its carrier to the surface's own states, and its energy then needn't have levelled off by the deep reference's layer.", "Energies are electronic ones, extrapolated to no smearing, with no zero-point, thermal or entropy terms and no spin–orbit coupling. They hold for this slab and coverage, and the slab's size wasn't varied for this case."], "doubts": ["Some of these results are doubtful; see the notes after them."], "values": [{"quantity": "segregation energy to the top atomic layer", "definition": "The neutral slab's energy with the Pb atom there, less that with it in the ninth atomic layer, so it's negative where the shallower site is favoured. There is one Pb atom to 120 Å² of the face, so neither state is the dilute bulk's.", "eV": {"r²SCAN+rVV10": -1.4, "HSE06-D3(BJ)": -1.3, "rev-vdW-DF2": -1.34, "RPBE": -1.41}, "agreement": "The slab's 3 methods with dispersion agree on the sign, and span 0.10 eV, or 7% of r²SCAN+rVV10's value. RPBE, without dispersion, has the same sign as r²SCAN+rVV10."}, {"quantity": "segregation energy to the second atomic layer", "definition": "As for the value before, at this site.", "eV": {"r²SCAN+rVV10": -0.59, "HSE06-D3(BJ)": -0.41, "rev-vdW-DF2": -0.68, "RPBE": -0.69}, "agreement": "The slab's 3 methods with dispersion agree on the sign, and span 0.27 eV, or 46% of r²SCAN+rVV10's value. RPBE, without dispersion, has the same sign as r²SCAN+rVV10."}, {"quantity": "segregation energy to the third atomic layer (between the dimer rows)", "definition": "As for the value before, at this site.", "eV": {"r²SCAN+rVV10": -0.34, "HSE06-D3(BJ)": -0.27, "rev-vdW-DF2": -0.34, "RPBE": -0.35}, "agreement": "The slab's 3 methods with dispersion agree on the sign, and span 0.07 eV, or 21% of r²SCAN+rVV10's value. RPBE, without dispersion, has the same sign as r²SCAN+rVV10."}, {"quantity": "segregation energy to the third atomic layer (under a dimer row)", "definition": "As for the value before, at this site.", "eV": {"r²SCAN+rVV10": -0.37, "HSE06-D3(BJ)": -0.22, "rev-vdW-DF2": -0.4, "RPBE": -0.41}, "agreement": "The slab's 3 methods with dispersion agree on the sign, and span 0.18 eV, or 49% of r²SCAN+rVV10's value. RPBE, without dispersion, has the same sign as r²SCAN+rVV10."}, {"quantity": "segregation energy to the fourth atomic layer (between the dimer rows)", "definition": "As for the value before, at this site.", "eV": {"r²SCAN+rVV10": -0.2, "HSE06-D3(BJ)": -0.19, "rev-vdW-DF2": -0.16, "RPBE": -0.16}, "agreement": "The slab's 3 methods with dispersion agree on the sign, and span 0.04 eV, or 20% of r²SCAN+rVV10's value. RPBE, without dispersion, has the same sign as r²SCAN+rVV10."}, {"quantity": "segregation energy to the fourth atomic layer (under a dimer row)", "definition": "As for the value before, at this site.", "eV": {"r²SCAN+rVV10": -0.06, "HSE06-D3(BJ)": 0.06, "rev-vdW-DF2": -0.14, "RPBE": -0.15}, "agreement": "The slab's 3 methods with dispersion disagree on the sign, and span 0.20 eV. RPBE, without dispersion, has the same sign as r²SCAN+rVV10."}, {"quantity": "segregation energy to the sixth atomic layer", "definition": "As for the value before, at this site.", "eV": {"r²SCAN+rVV10": -0.06, "HSE06-D3(BJ)": -0.01, "rev-vdW-DF2": -0.09, "RPBE": -0.09}, "agreement": "The slab's 3 methods with dispersion agree on the sign, and span 0.08 eV. RPBE, without dispersion, has the same sign as r²SCAN+rVV10."}], "states": {"about": "All of these are r²SCAN+rVV10's, unless a key names another method. An atom's number is its place in the cell, and a bonded neighbour is any atom within about 1.3 times the sum of the covalent radii, which at a saddle can be a mere contact. Bader's charges are left out where their basins were doubtful, and on a slab with covalent bonds between like atoms, where their signs can mislead. Löwdin's are on another scale, and are too positive by the electrons that their orbitals miss, as their mean shows. A slab's gap and edges are those of the whole thin slab at its k-points, surface states and underside included, so they aren't the material's own. Those points omit Γ, so they can overstate even the slab's gap, and serve only to compare states. The dipole is the whole cell's, and is positive where its positive end is on top.", "each": [{"state": "Pb in the top atomic layer", "formula": "PbGe₁₁₁H₁₆", "forms_relaxed_by_dft": 2, "bonded_neighbours_Å": {"Pb6": "Ge13 2.78, Ge12 2.79, Ge8 2.83"}, "loewdin_charges_e": {"Pb6": 0.15, "mean of all atoms": 0.03}, "gap_eV": {"r²SCAN+rVV10": 0.2, "HSE06-D3(BJ)": 0.49}, "band_edges_from_the_vacuum_eV": {"r²SCAN+rVV10": {"highest_filled": -4.34, "lowest_empty": -4.14}, "HSE06-D3(BJ)": {"highest_filled": -4.38, "lowest_empty": -3.89}}, "dipole_e_Å": 0.04, "positions_Å": "Pb6 5.89 5.72 26.46; Ge8 7.69 7.58 25.32; Ge12 6.90 4.18 24.37; Ge13 4.27 6.74 24.43"}, {"state": "Pb in the second atomic layer", "formula": "PbGe₁₁₁H₁₆", "forms_relaxed_by_dft": 4, "bonded_neighbours_Å": {"Pb12": "Ge6 2.63, Ge20 2.70, Ge4 2.73, Ge22 2.95"}, "loewdin_charges_e": {"Pb12": 0.23, "mean of all atoms": 0.03}, "gap_eV": {"r²SCAN+rVV10": 0.34, "HSE06-D3(BJ)": 0.62}, "band_edges_from_the_vacuum_eV": {"r²SCAN+rVV10": {"highest_filled": -4.59, "lowest_empty": -4.25}, "HSE06-D3(BJ)": {"highest_filled": -4.64, "lowest_empty": -4.01}}, "dipole_e_Å": -0.09, "positions_Å": "Ge4 9.18 2.84 26.35; Ge6 6.34 6.14 25.25; Pb12 6.96 3.60 24.94; Ge20 5.44 2.61 22.94; Ge22 8.04 5.49 22.96"}, {"state": "Pb in the third atomic layer (between the dimer rows)", "formula": "PbGe₁₁₁H₁₆", "forms_relaxed_by_dft": 2, "bonded_neighbours_Å": {"Pb20": "Ge9 2.64, Ge12 2.64, Ge26 2.65, Ge27 2.65"}, "loewdin_charges_e": {"Pb20": 0.2, "mean of all atoms": 0.03}, "gap_eV": {"r²SCAN+rVV10": 0.23, "HSE06-D3(BJ)": 0.51}, "band_edges_from_the_vacuum_eV": {"r²SCAN+rVV10": {"highest_filled": -4.51, "lowest_empty": -4.28}, "HSE06-D3(BJ)": {"highest_filled": -4.55, "lowest_empty": -4.04}}, "dipole_e_Å": -0.07, "positions_Å": "Ge9 3.80 1.38 24.68; Ge12 7.18 4.09 24.68; Pb20 5.49 2.74 23.16; Ge26 6.90 1.28 21.46; Ge27 4.08 4.21 21.46"}, {"state": "Pb in the third atomic layer (under a dimer row)", "formula": "PbGe₁₁₁H₁₆", "forms_relaxed_by_dft": 2, "bonded_neighbours_Å": {"Pb22": "Ge30 2.65, Ge28 2.66, Ge14 2.78, Ge12 2.78, Ge6 3.09, Ge5 3.12"}, "loewdin_charges_e": {"Pb22": 0.2, "mean of all atoms": 0.03}, "gap_eV": {"r²SCAN+rVV10": 0.32, "HSE06-D3(BJ)": 0.63}, "band_edges_from_the_vacuum_eV": {"r²SCAN+rVV10": {"highest_filled": -4.59, "lowest_empty": -4.27}, "HSE06-D3(BJ)": {"highest_filled": -4.65, "lowest_empty": -4.02}}, "dipole_e_Å": -0.12, "positions_Å": "Ge5 10.26 4.90 25.30; Ge6 6.21 6.05 25.29; Ge12 6.90 3.82 24.79; Ge14 9.58 7.13 24.79; Pb22 8.22 5.49 23.01; Ge28 9.63 4.02 21.30; Ge30 6.82 6.97 21.30"}, {"state": "Pb in the fourth atomic layer (between the dimer rows)", "formula": "PbGe₁₁₁H₁₆", "forms_relaxed_by_dft": 2, "bonded_neighbours_Å": {"Pb27": "Ge38 2.62, Ge21 2.63, Ge20 2.63, Ge35 2.64"}, "loewdin_charges_e": {"Pb27": 0.18, "mean of all atoms": 0.03}, "gap_eV": {"r²SCAN+rVV10": 0.1, "HSE06-D3(BJ)": 0.41}, "band_edges_from_the_vacuum_eV": {"r²SCAN+rVV10": {"highest_filled": -4.47, "lowest_empty": -4.37}, "HSE06-D3(BJ)": {"highest_filled": -4.53, "lowest_empty": -4.11}}, "dipole_e_Å": -0.06, "positions_Å": "Ge20 5.59 2.63 23.20; Ge21 2.64 5.58 23.21; Pb27 4.16 4.15 21.61; Ge35 2.72 2.71 19.94; Ge38 5.56 5.56 19.90"}, {"state": "Pb in the fourth atomic layer (under a dimer row)", "formula": "PbGe₁₁₁H₁₆", "forms_relaxed_by_dft": 2, "bonded_neighbours_Å": {"Pb30": "Ge40 2.60, Ge38 2.63, Ge22 2.64, Ge24 2.66"}, "loewdin_charges_e": {"Pb30": 0.19, "mean of all atoms": 0.03}, "gap_eV": {"r²SCAN+rVV10": 0.39, "HSE06-D3(BJ)": 0.65}, "band_edges_from_the_vacuum_eV": {"r²SCAN+rVV10": {"highest_filled": -4.66, "lowest_empty": -4.27}, "HSE06-D3(BJ)": {"highest_filled": -4.69, "lowest_empty": -4.04}}, "dipole_e_Å": -0.14, "positions_Å": "Ge22 8.23 5.39 23.04; Ge24 5.26 8.49 23.07; Pb30 6.83 7.02 21.50; Ge38 5.40 5.41 19.98; Ge40 8.41 8.38 19.94"}, {"state": "Pb in the sixth atomic layer", "formula": "PbGe₁₁₁H₁₆", "forms_relaxed_by_dft": 2, "bonded_neighbours_Å": {"Pb44": "Ge52 2.61, Ge36 2.61, Ge54 2.62, Ge38 2.62"}, "loewdin_charges_e": {"Pb44": 0.17, "mean of all atoms": 0.03}, "gap_eV": {"r²SCAN+rVV10": 0.26, "HSE06-D3(BJ)": 0.51}, "band_edges_from_the_vacuum_eV": {"r²SCAN+rVV10": {"highest_filled": -4.57, "lowest_empty": -4.32}, "HSE06-D3(BJ)": {"highest_filled": -4.59, "lowest_empty": -4.08}}, "dipole_e_Å": -0.12, "positions_Å": "Ge36 8.29 2.56 20.19; Ge38 5.37 5.59 20.18; Pb44 6.86 4.09 18.64; Ge52 5.39 2.67 17.01; Ge54 8.33 5.58 17.07"}, {"state": "Pb in the ninth atomic layer", "formula": "PbGe₁₁₁H₁₆", "forms_relaxed_by_dft": 2, "bonded_neighbours_Å": {"Pb70": "Ge59 2.60, Ge76 2.60, Ge77 2.60, Ge62 2.61"}, "loewdin_charges_e": {"Pb70": 0.17, "mean of all atoms": 0.03}, "gap_eV": {"r²SCAN+rVV10": 0.14, "HSE06-D3(BJ)": 0.42}, "band_edges_from_the_vacuum_eV": {"r²SCAN+rVV10": {"highest_filled": -4.51, "lowest_empty": -4.37}, "HSE06-D3(BJ)": {"highest_filled": -4.54, "lowest_empty": -4.12}}, "dipole_e_Å": -0.09, "positions_Å": "Ge59 4.01 4.02 15.81; Ge62 6.97 6.97 15.87; Pb70 5.51 5.50 14.28; Ge76 6.96 4.03 12.71; Ge77 4.03 6.96 12.71"}]}, "notes_on_the_results": {"doubts": ["The slab is bonded otherwise in the state “Pb in the second atomic layer” than in “Pb in the ninth atomic layer” (Ge6–Ge22 formed), so the energy between them includes that rebuilding.", "The slab is bonded otherwise in the state “Pb in the third atomic layer (under a dimer row)” than in “Pb in the ninth atomic layer” (Ge5–Pb22 and Ge6–Pb22 formed), so the energy between them includes that rebuilding.", "The slab is bonded otherwise in the state “Pb in the fourth atomic layer (under a dimer row)” than in “Pb in the ninth atomic layer” (Ge2–Ge24 formed), so the energy between them includes that rebuilding."]}, "run_times": ["r²SCAN+rVV10 relaxation in our DFT code, with the learned potential PET-MAD choosing the steps, 18 runs (128 atoms): 135 to 797 s each on 16 vCPUs (AMD EPYC, Intel Xeon).", "r²SCAN+rVV10 single point in our DFT code, with a search for lower electronic states, 18 runs (128 atoms): 364 to 790 s each on 16 vCPUs (AMD EPYC, AMD EPYC 9755, Intel Xeon, Intel Xeon 6975P-C).", "rev-vdW-DF2 single point in our DFT code, with a search for lower electronic states, 8 runs (128 atoms): 233 to 1,214 s each on 16 vCPUs (AMD EPYC, Intel Xeon).", "RPBE single point in our DFT code, with a search for lower electronic states, 8 runs (128 atoms): 224 to 1,829 s each on 16 vCPUs (AMD EPYC, Intel Xeon).", "HSE06-D3(BJ) single point in our DFT code, with a search for lower electronic states, 8 runs (128 atoms): 34 to 37 s each on one H100."]}